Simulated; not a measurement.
{"formula": "Lu3Pd5", "space_group": "Cmcm", "property": "electric field gradients and quadrupole couplings", "method": {"name": "r²SCAN", "program": "our DFT code", "known_error": "In our tests on 74 crystals, 83 quadrupole couplings of various elements lay typically 10% from the measured ones, and within 25% four times in five, though small ones can be far off."}, "notes": ["The gradients are for atoms at rest. Vzz is the tensor's principal value of largest size. A coupling is the size of eQVzz/h, for the isotope's tabulated quadrupole moment Q (Stone, IAEA, INDC(NDS)-0833, 2021). A site's number counts its element's sites in the structure's order.", "Spin–orbit coupling is left out, which can move the gradients at and beside Lu. In our tests it moved some heavy elements' by next to nothing, and Bi's in Bi₂Se₃ by over half."], "caution": "Some of these results are doubtful; see the notes after them.", "structure": {"cell": {"a": 9.029, "b": 7.015, "c": 9.357}, "sites": [["Lu", "4c", 0, 0.1084, 0.25], ["Lu", "8e", 0.2951, 0, 0], ["Pd", "4c", 0, 0.5055, 0.25], ["Pd", "8f", 0, 0.1935, 0.5423], ["Pd", "8g", 0.2247, 0.7739, 0.25]], "relaxed_in": "r²SCAN", "starting_structure": "a calculated one from the Open Quantum Materials Database"}, "values": {"sites": {"Lu1": {"Vzz_1e21_V_per_m2": 11.7, "asymmetry": 0.39, "Vzz_axis": "along a", "isotope": "175Lu", "quadrupole_coupling_size_MHz": 990, "highest_NQR_line_MHz": 209}, "Lu2": {"Vzz_1e21_V_per_m2": -5.24, "asymmetry": 0.83, "Vzz_axis": "at 86° to its shortest bond (to Pd)", "isotope": "175Lu", "quadrupole_coupling_size_MHz": 442, "highest_NQR_line_MHz": 87.8}, "Pd1": {"Vzz_1e21_V_per_m2": 7.7, "asymmetry": 0.53, "isotope": "105Pd", "quadrupole_coupling_size_MHz": 123, "highest_NQR_line_MHz": 35.1}, "Pd2": {"Vzz_1e21_V_per_m2": -7.9, "asymmetry": 0.16, "isotope": "105Pd", "quadrupole_coupling_size_MHz": 126, "highest_NQR_line_MHz": 37.6}, "Pd3": {"Vzz_1e21_V_per_m2": -9.44, "asymmetry": 0.28, "isotope": "105Pd", "quadrupole_coupling_size_MHz": 151, "highest_NQR_line_MHz": 44.5}}}, "ground_state": {"method": "r²SCAN", "program": "our DFT code", "energy_above_hull_meV_per_atom": 0, "magnetic_order": "none"}, "notes_on_the_results": {"notes": ["The gradient at Pd1, Pd2 and Pd3 is what is left of large parts that cancel. In our repeats of gradients over 0.3 × 10²¹ V/m² that passed our other checks, our DFT code's and VASP's sizes differed by over a quarter at 3 of 36 sites of Pd and 12 of 55 of Pt.", "At Pd1, Pd2 and Pd3, a coarser mesh of k-points may change the gradient by up to a quarter, or by 0.04 × 10²¹ V/m² where it is small.", "Where the asymmetry is near 1, Vzz's sign and axis say little."]}, "run_times": {"this_property": ["Our DFT code, r²SCAN single point with electric field gradients, 2 runs (16 atoms): 25 s (294 k-points) and 62 s (648 k-points) on 16 vCPUs (AMD EPYC)."]}}